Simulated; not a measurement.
{"material": "amorphous Al₈₄Nb₁₆ oxide", "nominal_atomic_percent": {"Al": 31.58, "Nb": 6.02, "O": 62.41}, "how_its_cells_were_made": "The learned potential PET-MAD-S 1.6 cooled 6 melts of about 101 atoms (starting temperature 3200 to 3600 K) at 70 to 78 K/ps, with its pressure corrected to DFT's, to 45% of their starting temperature, and then to 300 K in a few ps. VASP, in r²SCAN+rVV10 without spin, then relaxed each glass's atoms and volume at 0 K. Springs kept the hot anions from pairing. So fast a quench leaves more disorder than a real glass has, and the composition may really crystallise or unmix.", "cells": 6, "density": {"method": "The volume that VASP's r²SCAN+rVV10 gave after the learned potential's quench.", "known_error": "It was 4% from the measured density (root mean square) in 45 oxide glasses and dense films.", "g_per_cm3": 3.66}, "thermal_conductivity": {"method": "Calculated by the harmonic theory of Allen and Feldman, in r²SCAN+rVV10 without spin, by our plane-wave PAW DFT code. That relaxed each cell's atoms again at its volume, to 0.003 eV/Å, and found its force constants by perturbation theory, at 500 eV and Γ. They were interpolated to 4×4×4 wavevectors, with the long-ranged forces of the Born charges. A mode's diffusivity sums its couplings to the others by the heat flux, and we gave that sum's delta function a Gaussian's standard deviation of 1.4 to 1.5 meV, which is four spacings of the lower half of the modes. The modes have Bose–Einstein statistics, and the structure is frozen at every temperature. Anharmonicity, the long free paths of sound waves, any electrons' heat and a film's interfaces are left out.", "known_error": "It usually reads low, and it failed its check on films. For about 55 bulk oxide glasses at room temperature, it gave a median 0.8 of the measured value, and 0.65 to 1.1 for eight in ten. About a quarter of those were measured as diffusivities, which we multiplied by our own heat capacities. For 19 oxide and nitride films the median was 0.8 too, but that range was 0.5 to 1.6, and it predicted the changes between one laboratory's films no better than assuming none. In–Zn and In–Ga–Zn oxides read 0.45 to 0.75, and no oxide of Hf or Zr could be checked. Other temperatures are nearly unchecked, and the cold values can be much lower still, as Si₃N₄'s was at 100 K.", "numerical_tests": "In tests on three to fourteen oxide cells each, other k-points, a higher cutoff or HSE06 moved the value at 300 K by under 2%. Twice the atoms moved Al₂O₃'s by 2%, and SiO₂'s by −1 ± 8%. VASP's force constants, with our own sum, agreed within 3% in two cells.", "cautions": ["Some of these results are doubtful; see the notes after them."], "at_300_k_w_per_m_k": 1.34, "its_standard_error_over_the_cells": 0.01, "by_cell_at_300_k_w_per_m_k": {"1": 1.38, "2": 1.33, "3": 1.32, "4": 1.36, "5": 1.3, "6": 1.34}, "thermal_diffusivity_at_300_k_mm2_per_s": 0.534, "by_temperature_w_per_m_k": {"100 K": 0.507, "150 K": 0.804, "200 K": 1.04, "250 K": 1.21, "300 K": 1.34, "400 K": 1.5, "500 K": 1.6, "600 K": 1.66}, "notes_on_the_results": {"cautions": ["In cell 3, halving or doubling the Gaussian changes the value at 100 K by 13%."]}}, "minimum_thermal_conductivity": {"method": "Cahill and Pohl's formula, for comparison, with the speeds of sound from Voigt's averages of VASP's r²SCAN+rVV10 elastic constants. For those a learned potential proposed how the ions follow a strain.", "known_error": "For about 75 oxides and nitrides, the value at 300 K was a median 1.0 times the measured one, and 0.7 to 1.6 for eight in ten. Such cells' Young's moduli average about a fifth under the measured ones, so the speeds are probably a tenth low.", "longitudinal_and_transverse_speeds_km_per_s": [7.45, 4.1], "at_300_k_w_per_m_k": 1.4, "at_high_temperature_w_per_m_k": 1.8}, "thermodynamics": {"method": "Our harmonic sums over the same r²SCAN+rVV10 modes of our DFT code, at constant volume.", "known_error": "They weren't checked against measurements. They leave out anharmonicity, expansion, the glass transition and the configurational entropy.", "heat_capacity_j_per_g_k": {"100 K": 0.202, "150 K": 0.355, "200 K": 0.489, "250 K": 0.599, "300 K": 0.684, "400 K": 0.802, "500 K": 0.872, "600 K": 0.916}, "vibrational_entropy_at_300_k_j_per_k_and_mole_of_atoms": 13.9, "zero_point_energy_mev_per_atom": 87.6}, "vibrations": {"method": "Our sums over the same harmonic r²SCAN+rVV10 modes and Allen–Feldman diffusivities of our DFT code, with the cells pooled. A participation ratio is 1 where all atoms share a mode's energy equally.", "known_error": "They weren't checked against measurements. In four cells of various glasses, VASP's wavenumbers agreed within about 5 cm⁻¹ (root mean square). So small a cell describes the lowest band poorly, and overstates a localised mode's participation ratio.", "columns": ["per cent of the modes", "their mean diffusivity in mm²/s", "per cent of the conductivity at 300 K", "their mean participation ratio at Γ", "per cent of the infrared intensity at Γ, by the Born charges of every cell"], "by_wavenumber_per_cm": {"0 to 100": [2.8, 1.14, 9.1, 0.25, 0.4], "100 to 200": [11.0, 0.674, 20.1, 0.4, 2.9], "200 to 300": [14.9, 0.59, 22.2, 0.49, 6.6], "300 to 400": [15.0, 0.539, 18.3, 0.48, 11.9], "400 to 500": [12.9, 0.505, 12.8, 0.47, 14.1], "500 to 600": [12.0, 0.407, 8.0, 0.41, 18.6], "600 to 700": [10.9, 0.309, 4.6, 0.36, 18.5], "700 to 800": [9.2, 0.274, 2.7, 0.29, 15.3], "800 to 900": [7.3, 0.283, 1.7, 0.23, 8.0], "900 to 1000": [3.6, 0.221, 0.5, 0.11, 3.4], "1000 to 1100": [0.3, 0.096, 0.0, 0.02, 0.3]}}, "dielectric_response": {"method": "Perturbation theory in r²SCAN+rVV10 by our DFT code, on a shifted 2×2×2 mesh, with the ions' part from the harmonic modes at Γ. One soft mode can dominate that part in a cell, so these are medians over every cell.", "known_error": "These weren't themselves checked against measurements. In 356 oxide cells both constants were a median 2% above those of a method in VASP, whose static constant erred by about 25% against measured oxides. That one was 1.6 to 1.8 times too high for five of nine films with much La or Zr, and only 0.4 to 0.6 of the four highest measured constants, those of Nb₂O₅, SrTa₂O₆, LaLuO₃ and a bismuth borate.", "electronic_dielectric_constant": 3.29, "static_dielectric_constant": 11.6, "mean_born_charges_e": {"Al": 2.93, "Nb": 5.08, "O": -1.98}}, "run_times": ["r²SCAN+rVV10 relaxation, perturbation theory with a field and Allen–Feldman sums in our DFT code, 6 runs (101 atoms): 326 to 397 s each on 16 vCPUs (AMD EPYC)."]}